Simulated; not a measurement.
{"formula": "GaAlN2", "space_group": "P3m1", "property": "a calculation that gave no result", "of": {"calculation": "a search for hops in a learned potential", "settings": {"ion": "N", "by": "interstitial"}}, "method": {"name": "a search for hops in a learned potential, for the crystal as relaxed in r²SCAN", "program": "UPET 0.3.1, and the DFT code"}, "notes": ["The remaining notes are on the crystal's structure and ground state.", "The gap in r²SCAN is typically 20 to 30% too narrow, by our tests."], "structure": {"cell": {"a": 3.143, "c": 5.093}, "sites": [["Ga", "1a", 0, 0, 0], ["Al", "1b", "1/3", "2/3", 0.498], ["N", "1a", 0, 0, 0.3851], ["N", "1b", "1/3", "2/3", 0.8698]], "relaxed_in": "r²SCAN", "starting_structure": "a calculated one from the Materials Project"}, "ground_state": {"method": "r²SCAN", "program": "dft", "energy_above_hull_meV_per_atom": 8, "magnetic_order": "none"}, "notes_on_the_results": {"notes": ["No barrier is given for interstitial N, since the search in the learned potential failed to reach the saddle of a hop that may decide the barrier, and a second search, in PET-OMat, gave no sound path either. So DFT had no sound path to calculate. The search ran in the learned potential PET-MAD, in a supercell of 72 atoms that repeats every 9.4 Å, with the crystal's lattice held. The interstitial and its saddles were then relaxed again in a cell of 216 atoms (13.9 Å), whose energies are given. The potential has no notion of charge. The interstitial can rest in several forms. Form A is at (0.09, 0.19, 0.30), with 1 Al at 1.83 Å, 1 Ga at 1.89 Å and 1 N at 1.31 Å. Form B, which is as low, is at (0.20, 0.10, 0.45), with 2 Al at 1.84 Å and 1 N at 1.31 Å. Form C, which is 0.10 eV higher, is at (0.15, 0.57, 0.96), with 2 Ga at 1.89 Å and 1 N at 1.28 Å. Energies are counted from the interstitial's lowest form. The interstitial's lowest hops are one from form A to form B, of 0.68 Å along ⟨−1 1 1⟩, with its saddle at 0.39 eV; one from form A to form A, of 0.68 Å along ⟨−1 1 1⟩, at 0.41 eV; one from form B to form B, of 0.64 Å, at 0.41 eV; one from form C to form C, of 0.68 Å along ⟨1 −1 1⟩, at 0.60 eV; one from form A to form C, of 3.18 Å, at 1.92 eV. Of 40 candidate hops, 34 were followed to a saddle, and 23 of those proved to be several hops in a row. As the potential relaxes them, without DFT, the hops that it followed to a saddle cross the crystal in the ab plane at 1.92 eV, which is at best an upper limit. That figure doesn't count as a value. Halfway along, and roughly relaxed by the potential in the smaller cell, one hop whose saddle wasn't reached lies at 2.06 eV. The search broke down there, so that is no result. Its band had its highest image at 2.37 eV when given up, which is no result either. The search was then repeated with PET-OMat as the potential. As the potential relaxes them, without DFT, the hops that it followed to a saddle cross the crystal in the ab plane at 2.04 eV, which is at best an upper limit. That figure doesn't count as a value. Halfway along, and roughly relaxed by the potential in the smaller cell, one hop whose saddle wasn't reached lies at 0.21 eV (though its saddle is probably over 0.30). The search broke down there, so that is no result. Its band had its highest image at 2.51 eV when given up, which is no result either. Every barrier, place, length and energy here, but the perfect crystal's, comes from structures that the learned potential relaxed and DFT didn't. Fixed settings of the search for hops, unless a run says otherwise: BFGS relaxes the defect's forms to 0.015 eV/Å or for 150 steps, whichever comes first. Each hop is first relaxed halfway along, in up to 5 of the roomiest ways past the atoms in between. Only hops that may bear on a barrier, and a few more, get a band, by one of those ways. Another way gets one only if its middle lies below that band's top, so a lower way can be missed. A band starts with 5 to 9 images between its ends, and has springs of 1 eV/Å² and the improved tangent. FIRE moves it to 0.3 eV/Å or for 25 steps, and then, with its top image climbing and looser limits for the others, to 0.04 eV/Å or for 80 steps. A band that passes a resting place is split there. A top image that hasn't settled is then moved on its own, by BFGS. A hop is given up if its ends relax to other places, if over 0.12 eV/Å is left on its top image, or if an atom jumps over 2.2 Å between images. In a larger cell BFGS relaxes each form and saddle to 0.01 eV/Å or for 110 steps, with a saddle kept from moving along its unstable mode, or along its band if none is found. It counts as lost there if its fastest atom's distance to one of its 4 nearest neighbours changes by over 0.3 Å. Any band still running 120 minutes into the search is stopped, and so is any relaxation at 180 minutes. Fixed settings of the denser bands in PET-MAD: up to 12 hops that still have no saddle, and may decide the easiest path or the barrier that was asked for, get such bands from two starts, and keep the lower. Those have 7 to 35 images between their ends, whatever number the run has set, and springs of 5 eV/Å². FIRE moves them whole for up to 250 steps, and only then do their top images climb, by BFGS. They are given up 220 minutes into the search, and in this potential the search's other two limits on time are 180 minutes longer than usual. Within one search, any second potential only recalculates the energies, with no atom moved, and its figures aren't given here."]}, "run_times": {"this_calculation": ["The learned potential PET-MAD, relaxations and nudged elastic bands for an interstitial's hops, then single points of the smaller cell in PET-OMat (73 atoms, at least 34 paths, minima and saddles relaxed again with 217 atoms): 4.6 h on 16 vCPUs (AMD EPYC).", "The learned potential PET-OMat, relaxations and nudged elastic bands for an interstitial's hops, then single points of the smaller cell in PET-MAD (73 atoms, at least 23 paths, minima and saddles relaxed again with 217 atoms): 4.7 h on 16 vCPUs (AMD EPYC).", "Together these used 149 vCPU-hours."]}}